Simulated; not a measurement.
{"formula": "RbSmMo2O8", "space_group": "Pbcn", "property": "point defect", "of": {"defect": "Nb on Mo's site"}, "method": {"name": "r²SCAN supercell at one k-point, searched from several starting structures in PBEsol, relaxed in VASP, given its energies by single points in our DFT code, corrected for its size, and set against HSE06's band edges", "program": "VASP 6.6.1 for the supercells' structures, with our DFT code for their energies, our DFT code for the band edges and the permittivity, and pydefect 0.10.1 for the correction", "known_error": "Twenty-four acceptors' levels were 0.26 eV from measured ones on average, and mostly too deep; formation energies were 0.5 eV off for Schottky and Frenkel pairs, nearly all in halides, and a like calculation of neutral oxygen vacancies was 0.8 eV off. All those tests but the oxygen vacancies' had VASP's energies for the supercells, and not our DFT code's. The cells weren't relaxed again in our DFT code, which would usually change the energies only slightly. A capture's relaxation and emission peak are more sensitive to that."}, "notes": ["Charges from +1 to −1 were calculated, in a supercell of 96 atoms whose images lie 9.6 Å apart. There, at one mean-value k-point, away from Γ, VASP relaxed ten defect structures with PBEsol, and then, with r²SCAN, the best at each charge that the defect held. A relaxation stops, often at its first step in the second functional, once it is predicted to gain under 4 meV more in the first or 8 meV in the second, and that gain is counted. One that runs out of steps may have up to 50 meV left. The size correction (after Kumagai and Oba) uses a static permittivity taken as 6.3 to 10.8 by axis. In our DFT code's perturbation theory with r²SCAN a polar vibration is too near zero in frequency to fix the permittivity, and that vibration is taken as real and very soft.", "Aligned by the mean electrostatic potential, HSE06's valence-band top lies 0.71 eV below r²SCAN's, and its conduction-band bottom 0.36 eV above r²SCAN's, whose gap is 4.03 eV with the supercell's settings. The 4f electrons of Sm are held in the core, so any band edge, level or trapping that they would bring is left out. Unless it is said below, a deep level stays put while those edges move, so its depth changes by that edge's shift.", "Where Nb has a partly filled d or f shell, its levels are less sure, since r²SCAN misplaces such a shell.", "This Nb has no valence electron left to give once the defect's charge is −1, so at +1 the further holes are on the host's atoms. Only the nearest neighbours are listed, so longer bonds may be left out. In such a compound of Mo, HSE06's gap may be too wide as well as too narrow, and the levels' depths err with it. The edges' error also passes into the formation energies of charged states, and of those with a shallow or localised carrier.", "The remaining notes are on the crystal's structure and ground state.", "Sm is calculated as trivalent, with its 4f electrons held in the core, so their moment and levels are left out. Its PAW file is pslibrary's, regenerated with an added f projector that was set by agreement with VASP.", "Sm's empty 4f level may really lie below the conduction band, and narrow the gap.", "The gap in r²SCAN is usually too narrow, unless a real 4f level lies inside it."], "caution": "The crystal's structure or ground state is in some doubt; see the notes after the results.", "structure": {"cell": {"a": 5.142, "b": 19.161, "c": 8.147}, "sites": [["Rb", "4c", 0, 0.2282, 0.25], ["Sm", "4c", 0, 0.9945, 0.25], ["Mo", "8d", 0.0208, 0.4011, 0.5134], ["O", "8d", 0.1017, 0.3174, 0.9783], ["O", "8d", 0.2253, 0.4037, 0.3393], ["O", "8d", 0.2473, 0.4641, 0.0019], ["O", "8d", 0.2369, 0.41, 0.6834]], "relaxed_in": "r²SCAN", "starting_structure": "a measured one from the Crystallography Open Database"}, "values": {"host_band_gap_eV": 5.11, "stable_charges": [1, -1], "further_charges_may_be_stable": true, "transition_levels": [{"charges": "+1/-1", "above_valence_band_eV": 1.51, "below_conduction_band_eV": 3.6}], "formation_energy_with_fermi_level_at_valence_band_top_eV": {"+1": null, "0": 2.39, "-1": 3.83}, "formation_energy_with_fermi_level_in_mid_gap_eV": 1.27, "growth_for_these_energies": {"favours_the_defect": "most", "chemical_potentials_from_elements_at_0_K_eV": {"Nb": -7.47, "Mo": -5.51}, "in_equilibrium_with": ["O₂ gas at 1000 K and 1 bar", "solid Rb₂MoO₄ from the Materials Project", "solid RbNb₃O₈ (structure by analogy)", "solid SmNbO₄ from the Materials Project"]}, "capture_of_a_carrier": {"charge_before": 0, "captures": "electron", "zero_phonon_line_eV": 3.67, "relaxation_energy_eV": null, "mean_phonon_energy_meV": null, "huang_rhys_factor": null, "classical_barrier_to_nonradiative_capture_eV": null, "emission_peak_if_radiative_eV": null, "emission_width_at_300_K_eV": null}}, "ground_state": {"method": "r²SCAN", "program": "our DFT code", "energy_above_hull_meV_per_atom": 0, "magnetic_order_without_4f_moments": "none"}, "notes_on_the_results": {"notes": ["The formation energies and levels are from single points in our DFT code with r²SCAN, at the same k-point, on the structures that VASP relaxed: the perfect cell's and the defect's at charges of +1, 0 and −1. The elements' energies are our DFT code's too, as the chemical potentials are. The structures, the spins, the orbitals that decide which states count and the relaxation that follows a capture are VASP's. So are r²SCAN's own gap and band edges above, and the energy by which the perfect crystal traps a carrier, which therefore compares only roughly with the energies here. Our DFT code holds the 4f electrons of Sm in the core too, with an f projector that was set by agreement with VASP.", "The level (+1/−1) takes more than one electron at once, but there the charge 0 lies 0.08 eV higher, so near that a negative U isn't shown.", "At a charge of −1, it has 4 O at 1.81 to 1.96 Å, where Mo had 4 O at 1.72 to 1.84 Å. At a charge of +1, it has 6 O at 1.87 to 2.20 Å, where Mo had 4 O at 1.72 to 1.84 Å, and lies 0.6 Å off the site, and one O atom has moved 1.2 Å off its site, and two O have formed a bond of 1.49 Å.", "At a charge of 0 the defect can capture an electron from the conduction-band bottom, which frees 3.67 eV. The energy that the atoms then give to phonons is too sensitive to the small forces that were left on the initial structure, so it isn't given, and nor is what follows from it. Any error in HSE06's gap passes into these energies. This capture is at the level (0/−1), 1.43 eV above the valence-band top and 3.67 eV below the conduction-band bottom. That isn't among the levels above, since the state at a charge of 0 misses being stable by 0.08 eV where it comes nearest. In that state, with one unpaired electron and 72% of the atoms' spin on two O, it has 4 O at 1.78 to 2.00 Å, where Mo had 4 O at 1.72 to 1.84 Å. Transitions within Nb's own d or f shells weren't calculated. The electron is taken from its band's edge, though by this method it first traps itself in this crystal, by 0.74 eV, which would lower the zero-phonon line by as much.", "O₂ is taken as no richer than at 1000 K and 1 bar, and all else is at 0 K. With the Fermi level less than 1.28 eV below the conduction-band bottom its energy is below zero, so it would form until it had pushed the Fermi level back.", "With two or more holes, this defect may have a lower structure than the search found, since two O atoms can then bond, and not every pair was tried. So the values that this is likeliest to change aren't given, and the others are for the structures that were found.", "The remaining notes are on the crystal's structure and ground state.", "Learned potentials relaxed some other structures of this formula and put them higher, and DFT didn't calculate them, so one may still be lower."]}, "run_times": {"this_property": ["Our DFT code, r²SCAN single point (48 atoms, 12 k-points): 25 s on 4 vCPUs (Intel Xeon).", "Our DFT code, HSE06 single point with band energies (48 atoms, 8 k-points, bands at 1 k-point): 2.6 min on 32 vCPUs (Intel Xeon).", "Our DFT code, r²SCAN single point with band energies (48 atoms, 24 k-points, bands at 4 k-points): 14 s on 16 vCPUs (AMD EPYC).", "Our DFT code, r²SCAN DFPT Γ-point phonons, permittivity and Born charges with their ground state (48 atoms, 12 k-points): 37 min on 16 vCPUs (Intel Xeon).", "pydefect, finite-size charge corrections, 11 runs: 2 to 4 s each on 4 vCPUs, summing to 32 s.", "Our DFT code, r²SCAN single point, 4 runs (96 atoms, 1 k-point): from 11 s (charged cell) to 69 s (spin-polarised) on 16 vCPUs (Intel Xeon), summing to 2.1 min.", "Its runs, timed or not, include those on the perfect crystal, and any on an element, but not those behind its hull of competing phases."]}}